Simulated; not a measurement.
{"formula": "CsFeP2O7", "space_group": "P2_1/c", "property": "electronic permittivity and Born charges", "method": {"name": "HSE06 perturbation theory, with the ions held, on the structure from r²SCAN+U (U = 2.5 eV on Fe), in its magnetic order", "program": "dft", "known_error": "In our tests of HSE06 on 15 magnetic insulators, beside four in which it gave no value or didn't finish, the electronic permittivity was typically 6% from the measured one, and no crystal's mean error was much over 10%, except in two compounds of Eu, whose values were 20 and 51% too high."}, "notes": ["The indices and the reflectance, at normal incidence, hold well below the gap and above the vibrations, and the polarisability is by Clausius and Mossotti's relation. A single permittivity is a mean over directions, and the single index and the reflectance follow from the mean electronic permittivity. The principal indices are listed lowest first, and the birefringence is their spread.", "Tensors have x along a and y in the plane of a and b, and a Born tensor is that of the atom at its site's listed position, with a row for each direction of the field. An element's sites are numbered in the structure's order.", "The structure's stability wasn't tested in HSE06.", "The remaining notes are on the crystal's structure and ground state.", "In our tests on oxides, the gap in r²SCAN with a U missed measured ones by 0.5 eV on average, and was about as often too wide as too narrow.", "r²SCAN+U can choose the wrong magnetic order, or give one to a crystal that really has none."], "structure": {"cell": {"a": 7.712, "b": 9.997, "c": 8.43, "beta": 104.81}, "sites": [["Cs", "4e", 0.1961, 0.2049, 0.0389], ["Fe", "4e", 0.2402, 0.6008, 0.2585], ["P", "4e", 0.1317, 0.5925, 0.8341], ["P", "4e", 0.4234, 0.6258, 0.6815], ["O", "4e", 0.0117, 0.5005, 0.2651], ["O", "4e", 0.0941, 0.7349, 0.77], ["O", "4e", 0.1584, 0.5805, 0.0164], ["O", "4e", 0.3178, 0.5465, 0.7963], ["O", "4e", 0.3183, 0.6007, 0.5068], ["O", "4e", 0.3893, 0.0665, 0.7732], ["O", "4e", 0.433, 0.7273, 0.2322]], "relaxed_in": "r²SCAN+U (U = 2.5 eV on Fe)", "starting_structure": "a measured one from the Crystallography Open Database"}, "values": {"electronic_permittivity": 2.94, "refractive_index": 1.71, "principal_refractive_indices": [1.698, 1.72, 1.723], "birefringence": 0.024, "reflectance_below_the_gap": 0.069, "electronic_polarisability_Å3_per_formula_unit": 14.7, "electronic_permittivity_tensor": [[2.89, 0, 0.02], [0, 2.97, 0], [0.02, 0, 2.95]], "born_charges_e": [{"site": "Cs", "mean": 1.38, "tensor": [[1.42, -0.03, 0.13], [-0.03, 1.35, 0.09], [0.14, 0.11, 1.37]]}, {"site": "Fe", "mean": 4.11, "tensor": [[3.75, -0.24, 0.05], [0.29, 4.27, -0.08], [0.12, 0.05, 4.32]]}, {"site": "P1", "mean": 3.95, "tensor": [[3.71, 0.71, 0.16], [0.43, 3.9, 0.14], [-0.66, -0.06, 4.24]]}, {"site": "P2", "mean": 3.95, "tensor": [[4.14, -0.45, -0.3], [-0.72, 3.73, 0.21], [0.27, 0.28, 3.98]]}, {"site": "O1", "mean": -1.97, "tensor": [[-2.33, -1.0, -0.5], [-1.08, -2.05, -0.45], [-0.27, -0.28, -1.53]]}, {"site": "O2", "mean": -1.89, "tensor": [[-1.47, -0.53, 0.03], [-0.35, -2.78, 0.38], [0.09, 0.44, -1.42]]}, {"site": "O3", "mean": -1.93, "tensor": [[-1.06, -0.09, 0.02], [-0.08, -1.17, -0.02], [0.17, 0.03, -3.56]]}, {"site": "O4", "mean": -1.84, "tensor": [[-2.69, -0.17, 0.8], [-0.08, -1.31, 0.11], [0.99, 0.13, -1.53]]}, {"site": "O5", "mean": -1.91, "tensor": [[-1.18, 0.03, -0.13], [0.02, -1.22, -0.16], [-0.45, -0.25, -3.32]]}, {"site": "O6", "mean": -1.99, "tensor": [[-2.59, -1.08, -0.34], [-1.13, -2.11, -0.18], [-0.39, -0.13, -1.28]]}, {"site": "O7", "mean": -1.85, "tensor": [[-1.7, -0.65, 0.08], [-0.67, -2.6, 0.5], [-0.02, 0.48, -1.26]]}]}, "ground_state": {"method": "r²SCAN+U", "program": "dft", "energy_above_hull_meV_per_atom": 0, "magnetic_order": "antiferromagnetic"}, "run_times": {"this_property": ["HSE06 single point (44 atoms, 8 k-points, spin-polarised): 2.6 min on 16 vCPUs (Intel Xeon).", "HSE06 DFPT permittivity and Born charges with their ground state (44 atoms, 8 k-points, further k-points of its own for the field's response, spin-polarised): 20 min on 32 vCPUs (Intel Xeon).", "Together these used 11 vCPU-hours."]}}